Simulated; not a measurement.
{"formula": "Cr2AlC", "space_group": "P6_3/mmc", "property": "the elastic constants, and the bulk, shear and Young's moduli", "method": {"name": "small strains, starting from the crystal as relaxed in PBE", "program": "our DFT code", "run_in": "PBE", "as_run": ["Our DFT code strained the relaxed crystal, in PBE."], "in_general": "The cell is strained slightly along each independent direction, its atoms are relaxed, and the elastic constants are read from the stresses, in the ground state's own method and magnetic order. The moduli are Hill's means for a dense polycrystal at 0 K. They say how a perfect crystal gives at first, and nothing of when it yields or breaks. Our DFT code, VASP or ABINIT gives the forces and stresses, and our own scripts fit the constants to them. Outside our DFT code they also relax the atoms, and they correct VASP's stress for its cutoff."}, "notes": ["Our DFT code strained the relaxed crystal, in PBE."], "structure": {"cell": {"a": 2.847, "c": 12.715}, "sites": [["Cr", "4f", "1/3", "2/3", 0.5844], ["Al", "2c", "1/3", "2/3", 0.25], ["C", "2a", 0, 0, 0]], "relaxed_in": "PBE", "starting_structure": "a calculated one from the Materials Project"}, "values": {"bulk_modulus_in_GPa": 176, "shear_modulus_in_GPa": 132, "Young's_modulus_in_GPa": 316}, "notes_on_the_results": {"notes": ["Elastic constants in GPa (atoms relaxed under strains of about 2%, x along a and y in the plane of a and b, averaged over magnetic domains): C₁₁ = 348, C₁₂ = 70.5, C₁₃ = 98.1, C₃₃ = 355, C₄₄ = 129.", "A polycrystal, by Hill's mean: bulk modulus 176 GPa, shear modulus 132 GPa, Young's modulus 316 GPa, Poisson's ratio 0.20."]}, "run_times": {"this_calculation": ["Our DFT code, PBE relaxation in a fixed cell for the elastic constants, 7 runs (16 atoms, 2,016 k-points, spin-polarised): from 1.8 min (3 steps) to 4.7 min (4 steps) on 16 vCPUs, summing to 21 min."]}}